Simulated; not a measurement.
{"formula": "BaGa2As2O7", "space_group": "R32", "property": "Bader charges", "method": {"name": "r²SCAN, with Bader's analysis of the density", "program": "our DFT code", "known_error": "In our tests on over 100 crystals, our DFT code's and VASP's mean charges of an element differed by 0.01 e in the median, and by about 0.3 e at most, in perchlorates, where our DFT code's match a calculation with all the electrons."}, "notes": ["Sites are numbered by element in the order of the structure's list, and are given only where an element's atoms differ by 0.05 e or more.", "A Bader charge is not an oxidation state: in a salt it's usually smaller, and in an alloy it also counts how the atoms share the space.", "Our own script averages the atoms' charges, and gives any maximum of the density on a bond between two like atoms of a non-metal or metalloid to those atoms.", "The remaining notes are on the crystal's structure and ground state.", "The gap in r²SCAN is typically 20 to 30% too narrow, by our tests."], "values": {"mean_charges_e": {"Ba": 1.71, "Ga": 1.96, "As": 1.76, "O": -1.31}, "charges_of_unlike_sites_e": {"O1": -1.37, "O2": -1.3}, "mean_basin_volumes_Å3": {"Ba": 26.2, "Ga": 9.1, "As": 20.8, "O": 17.1}}, "structure": {"cell": {"a": 5.357, "c": 25.048}, "sites": [["Ba", "3a", 0, 0, 0], ["Ga", "6c", 0, 0, 0.4296], ["As", "6c", 0, 0, 0.2302], ["O", "3b", 0, 0, 0.5], ["O", "18f", 0.019, 0.5953, 0.9336]], "relaxed_in": "r²SCAN", "starting_structure": "a calculated one, made by putting other elements into a structure from the Materials Project or the Crystallography Open Database and relaxing it with the learned potential PET-OMat"}, "ground_state": {"method": "r²SCAN", "program": "our DFT code", "energy_above_hull_meV_per_atom": 0, "magnetic_order": "none"}, "run_times": {"this_property": ["Our DFT code, r²SCAN single point with Bader charges (12 atoms, 196 k-points): 44 s on 4 vCPUs (Intel Xeon)."]}}